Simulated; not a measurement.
{"formula": "Ag2ZnSiS4", "space_group": "Pmn2_1", "property": "point defect", "of": {"defect": "N on S's site", "site": ["S", "2a", 0, 0.6522, 0.3152]}, "method": {"name": "r²SCAN supercell at one k-point, searched from several starting structures in PBEsol, corrected for its size, and set against HSE06's band edges", "program": "VASP 6.6.1, with our DFT code for the band edges and the permittivity, and pydefect 0.10.1 for the correction", "known_error": "Twenty-four acceptors' levels were 0.26 eV from measured ones on average, and mostly too deep; formation energies were 0.5 eV off for Schottky and Frenkel pairs, nearly all in halides, and a like calculation of neutral oxygen vacancies was 0.8 eV off."}, "notes": ["N₂ is taken as no richer than at 1000 K and 1 bar, and all else is at 0 K.", "The remaining notes are on the crystal's structure and ground state.", "r²SCAN puts Cu's and Ag's filled d levels too high, so such a compound's gap is typically 0.6 to 1.1 eV too narrow, and can close."], "caution": "Some of these results are doubtful; see the notes after them.", "structure": {"cell": {"a": 7.321, "b": 7.045, "c": 6.444}, "sites": [["Ag", "4b", 0.2395, 0.1662, 0], ["Zn", "2a", 0, 0.3614, 0.4809], ["Si", "2a", 0, 0.6637, 0.9849], ["S", "2a", 0, 0.3909, 0.8452], ["S", "2a", 0, 0.6522, 0.3152], ["S", "4b", 0.2387, 0.8196, 0.8904]], "relaxed_in": "r²SCAN", "starting_structure": "a calculated one from the Open Quantum Materials Database"}, "values": {"host_band_gap_eV": 2.54, "stable_charges": [0, -1], "transition_levels": [{"charges": "0/-1", "above_valence_band_eV": 0.78, "below_conduction_band_eV": 1.76}], "formation_energy_with_fermi_level_at_valence_band_top_eV": {"+1": 3.63, "0": 2.71, "-1": 3.5}, "formation_energy_with_fermi_level_in_mid_gap_eV": 2.23, "growth_for_these_energies": {"favours_the_defect": "most", "chemical_potentials_from_elements_at_0_K_eV": {"N": -1.03, "S": -0.34}, "in_equilibrium_with": ["N₂ gas at 1000 K and 1 bar", "solid ZnS from the Materials Project", "solid Ag₁₀Si₃S₁₁ from the Materials Project", "solid Si₃N₄ from the Materials Project"]}, "unpaired_electrons": {"0": 1, "-1": 0}}, "ground_state": {"method": "r²SCAN", "program": "our DFT code", "energy_above_hull_meV_per_atom": 14, "magnetic_order": "none"}, "notes_on_the_results": {"notes": ["Charges from +1 to −1 were calculated, in a supercell of 48 atoms whose images lie 9.5 Å apart. There, at one mean-value k-point, away from Γ, VASP relaxed eleven defect structures with PBEsol, and then, with r²SCAN, the best at each charge that the defect held. A relaxation stops, often at its first step in the second functional, once it is predicted to gain under 4 meV more in the first or 8 meV in the second, and that gain is counted. One that runs out of steps may have up to 50 meV left. The size correction (after Kumagai and Oba) uses a static permittivity of 7.9 to 8.8 by axis. Of three sites it is on the one that is lowest at a charge of −1, by 0.00 and 0.17 eV in PBEsol. Its other charges were started only there, and on another site its levels may differ.", "Aligned by the mean electrostatic potential, HSE06's valence-band top lies 0.50 eV below r²SCAN's, and its conduction-band bottom 0.20 eV above r²SCAN's, whose gap is 1.85 eV with the supercell's settings. Unless it is said below, a deep level stays put while those edges move, so its depth changes by that edge's shift.", "At a charge of −1, it has 1 Si at 1.66 Å, 1 Zn at 1.92 Å and 2 Ag at 2.30 Å, where S had 1 Si at 2.13 Å, 1 Zn at 2.31 Å and 2 Ag at 2.59 Å, and lies 0.3 Å off the site. At a charge of 0, with one unpaired electron and 63% of the atoms' spin on one N and two Ag, it has 1 Si at 1.70 Å, 1 Zn at 1.98 Å and 2 Ag at 2.20 Å, where S had 1 Si at 2.13 Å, 1 Zn at 2.31 Å and 2 Ag at 2.59 Å, and lies 0.4 Å off the site, and 2 Ag atoms have moved 0.7 to 0.8 Å towards the defect's site.", "The following capture's numbers are only for information, and aren't settled, since its level may in truth be shallow. At a charge of 0 the defect can capture an electron from the conduction-band bottom, which frees 1.76 eV. The atoms then move, by 5.7 amu^½ Å in mass-weighted distance, and give 0.32 eV to phonons, so the emission peaks at 1.44 eV. Of that relaxation, 0.08 eV is the correction for the cell's size, mostly for the ions' polarisation beyond it. The motion and its forces are only those within the cell. By the forces that set off that motion, the phonons' mean energy is 50 meV, and so the Huang–Rhys factor is 6.3. That makes the band 0.30 eV wide at half its height in the cold, and 0.34 eV at 300 K. The two states' parabolas cross 1.6 eV up, which is the classical barrier to capture without light. Any error in HSE06's gap passes into these energies.", "At a charge of +1, where it isn't stable, the last carriers may be the band's own, which only so small a cell holds near the defect. The depth of the level (0/−1) is nearly all the valence-band top's move to HSE06's and the size correction, so it may in truth be shallow. Only the nearest neighbours are listed, so longer bonds may be left out. HSE06 often makes so wide a gap too narrow, by a few tenths of an eV or, in the widest, by over 2 eV, so levels may lie further from one edge or both than is given, and one just inside the true gap may be missed. The edges' error also passes into the formation energies of charged states, and of those with a shallow or localised carrier.", "The remaining notes are on the crystal's structure and ground state.", "The crystal lies 14 meV per atom above another structure of this formula, one from the Materials Project in space group Pc."]}, "run_times": {"this_property": ["Our DFT code, r²SCAN single point (16 atoms, 36 k-points): 12 s on 4 vCPUs (AMD EPYC).", "Our DFT code, HSE06 single point (16 atoms, 36 k-points): 84 s on 16 vCPUs (AMD EPYC).", "Our DFT code, r²SCAN single point with band energies (16 atoms, 54 k-points, bands at 4 k-points): 16 s on 4 vCPUs (AMD EPYC).", "Our DFT code, r²SCAN DFPT Γ-point phonons, permittivity and Born charges with their ground state (16 atoms, 48 k-points, 150-point k-mesh for the density and further k-points of its own for the field's response): 2.2 min on 16 vCPUs (AMD EPYC).", "pydefect, finite-size charge corrections, 17 runs: 2 to 3 s each on 4 vCPUs (AMD EPYC), summing to 35 s.", "Its runs, timed or not, include those on the perfect crystal, and any on an element, but not those behind its hull of competing phases."]}}